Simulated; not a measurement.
{"formula": "MnCo2Ru", "space_group": "P4/mmm", "property": "Mössbauer parameters", "of": {"nucleus": "99Ru"}, "method": {"name": "r²SCAN", "program": "dft", "known_error": "In our tests its isomer shifts missed 11 measured ones by 0.06 mm/s on average, of a range of 1.9."}, "notes": ["The parameters are for atoms at rest. Velocities are for the γ ray of 89.4 keV. The coupling is eQVzz, for the excited level's tabulated quadrupole moment Q of +231 mb (Stone, IAEA, INDC(NDS)-0833, 2021).", "The hyperfine field rests on the calculated magnetic order, leaves out its orbital and dipolar parts, which can be as large, and isn't given as a value. In our tests on two oxides, with parallel spins, it was 0.9 and 2.9 times the measured one.", "The isomer shift is against Ru metal, from the density at the nucleus by a straight line that is fitted to the measured shifts of 11 sites. Four of those are complex ions, which we calculated in salts of our own choice. We haven't compared this nucleus's calculated couplings with measured ones.", "The gradients are those of the magnetic state, whose order, uneven filling of the orbitals or slight distortion can give a site a gradient or an asymmetry that the structure's symmetry forbids.", "The remaining notes are on the crystal's structure and ground state.", "r²SCAN puts the magnetic metals Cr, Fe and Co too low in energy beside many of their compounds, so one that has been made can seem unstable, most of all where that element is among its competing phases.", "r²SCAN can give a metal moments that are too large, or that the real one lacks, and can choose the wrong order."], "caution": "The crystal's structure or ground state is in some doubt; see the notes after the results.", "structure": {"cell": {"a": 3.615, "c": 3.77}, "sites": [["Mn", "1a", 0, 0, 0], ["Co", "2e", 0, 0.5, 0.5], ["Ru", "1c", 0.5, 0.5, 0]], "relaxed_in": "r²SCAN", "starting_structure": "a calculated one from the Alexandria database"}, "values": {"sites": {"Ru": {"isomer_shift_mm_per_s": -0.05, "quadrupole_coupling_mm_per_s": -0.28, "Vzz_1e21_V_per_m2": -3.6, "asymmetry": 0, "Vzz_axis": "along c", "contact_hyperfine_field_T": null}}}, "ground_state": {"method": "r²SCAN", "program": "dft", "energy_above_hull_meV_per_atom": 145, "magnetic_order": "ferrimagnetic"}, "notes_on_the_results": {"notes": ["At Ru the calculation gives a contact hyperfine field of −4.7 T, counted as positive along the crystal's net spin moment.", "By Löwdin's projections, Ru's d orbitals hold 7.54 electrons, and dxy + dx²−y² − (dxz + dyz)/2 − dz² is +0.06, with z along the axis of Vzz. These counts move charge from anions to cations, so they compare only between sites with like neighbours, and to about 0.03 electron. A positive imbalance makes Vzz more positive, but uneven p orbitals, which aren't counted, often outweigh it.", "The remaining notes are on the crystal's structure and ground state.", "The ground state leaves out spin–orbit coupling, which is strong on Ru, and can change or remove the moments, and with them the order and any gap."]}, "run_times": {"this_property": ["r²SCAN single point with electric field gradients, 2 runs (4 atoms, spin-polarised): 55 s (7,680 k-points) and 1.9 min (20,328 k-points) on 16 vCPUs (Intel Xeon).", "r²SCAN single point (4 atoms, 4,056 k-points, spin-polarised): 2.3 min on 4 vCPUs (Intel Xeon).", "Together these used 55 vCPU-minutes."]}}